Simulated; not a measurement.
{"formula": "C8H17Cl4N3O4Sn", "space_group": "Ima2", "property": "band gap", "method": {"name": "HSE06, without phonons or spin–orbit coupling, but for the values that name the coupling", "program": "dft", "known_error": "In our tests on crystals of molecules or rare-gas atoms, HSE06's gap was 2 to 4.6 eV narrower than our G₀W₀'s and 3.8 narrower than one measured band gap, though 0.3 above one edge of absorption."}, "notes": ["HSE06's band edges were sought on its k-mesh, at points where the ground state's bands lie at or near their edges, and where its own levels pointed to a narrower gap. So a place that symmetry doesn't fix is usually taken from those bands, and is only rough.", "The change that spin–orbit coupling makes to the gap is from HSE06 made self-consistent with it.", "If this is a halide perovskite, its gap with the coupling is far too narrow: in our tests by 0.5 eV with germanium, and in static cubic cells by 1.1 to 2.1 with tin and 1.5 with lead.", "Coordinates of k are in the reciprocal axes of the conventional cell."], "structure": {"cell": {"a": 13.884, "b": 9.837, "c": 11.836}, "sites": [["N", "4b", 0.25, 0.0985, 0], ["N", "8c", 0.0731, 0.6025, 0.0566], ["H", "4b", 0.25, 0.2013, 0.0178], ["H", "8c", 0.0454, 0.1421, 0.4526], ["H", "8c", 0.0456, 0.1424, 0.6605], ["H", "8c", 0.0598, 0.5949, 0.2347], ["H", "8c", 0.0604, 0.5945, 0.8795], ["H", "8c", 0.0948, 0.703, 0.057], ["H", "8c", 0.1051, 0.137, 0.9593], ["H", "8c", 0.1358, 0.5429, 0.0573], ["H", "8c", 0.1713, 0.0628, 0.8486], ["Sn", "4b", 0.25, 0.513, 0.6659], ["C", "8c", 0.016, 0.5734, 0.1604], ["C", "8c", 0.016, 0.5732, 0.953], ["C", "8c", 0.1192, 0.5748, 0.4758], ["C", "8c", 0.1606, 0.0618, 0.94], ["O", "8c", 0.0588, 0.6315, 0.4175], ["O", "8c", 0.1487, 0.6253, 0.5715], ["Cl", "4b", 0.25, 0.0878, 0.5768], ["Cl", "4b", 0.25, 0.6855, 0.8066], ["Cl", "8c", 0.1221, 0.1268, 0.2347]], "relaxed_in": "r²SCAN+rVV10", "starting_structure": "a measured one from the Crystallography Open Database"}, "values": {"band_gap_eV": 5.12, "gap_type": "indirect, but nearly direct", "valence_top_at": "zone-boundary point k = (0.5, 0.5, 0)", "conduction_bottom_at": "near k = (0, 0.24, 0)", "least_direct_gap_eV": 5.13, "least_direct_gap_at": "near k = (0, 0.24, 0)", "band_gap_with_spin_orbit_eV": 5.11, "least_direct_gap_with_spin_orbit_eV": 5.12}, "ground_state": {"method": "r²SCAN+rVV10", "program": "dft", "energy_above_hull_meV_per_atom": 160, "band_gap_eV": 4.09, "band_gap_with_spin_orbit_eV": 4.09, "magnetic_order": "none"}, "notes_on_the_results": {"notes": ["At their nearest, the two edges' k-points lie 0.28 Å⁻¹ apart."]}, "run_times": {"this_property": ["HSE06 single point with band energies, 2 runs (74 atoms, 2×2×2 k-mesh): 29 s (bands at 1 k-point) and 53 s (bands at 3 k-points) on 32 vCPUs (Intel Xeon).", "HSE06+SOC single point with band energies (74 atoms, 2×2×2 k-mesh, bands at 1 k-point): 3.5 min on 32 vCPUs (Intel Xeon).", "Together these used 2.6 vCPU-hours."]}}